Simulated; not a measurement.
{"formula": "BaCaAlF7", "space_group": "P2/c", "property": "band gap", "method": {"name": "HSE06, without phonons or spin–orbit coupling, but for the values that name the coupling", "program": "dft"}, "structure": {"cell": {"a": 5.349, "b": 5.366, "c": 19.323, "beta": 103.73}, "sites": [["Ba", "4g", 0.1822, 0.2389, 0.4325], ["Ca", "2e", 0, 0.6784, 0.25], ["Ca", "2f", 0.5, 0.2051, 0.25], ["Al", "4g", 0.3183, 0.226, 0.6195], ["F", "4g", 0.0041, 0.282, 0.5606], ["F", "4g", 0.1581, 0.0304, 0.6756], ["F", "4g", 0.224, 0.3612, 0.3079], ["F", "4g", 0.2619, 0.4848, 0.674], ["F", "4g", 0.3398, 0.0464, 0.0658], ["F", "4g", 0.3838, 0.8604, 0.3188], ["F", "4g", 0.4639, 0.4076, 0.5641]], "relaxed_in": "r²SCAN", "starting_structure": "a measured one from the Crystallography Open Database"}, "values": {"band_gap_eV": 9.5, "gap_type": "direct", "valence_top_at": "Γ", "conduction_bottom_at": "Γ", "least_direct_gap_eV": 9.5, "band_gap_with_spin_orbit_eV": 9.5}, "ground_state": {"method": "r²SCAN", "program": "dft", "energy_above_hull_meV_per_atom": 0, "band_gap_eV": 8.19, "magnetic_order": "none"}, "notes_on_the_results": {"notes": ["Spin–orbit coupling doesn't change the gap in r²SCAN on this structure, and so is taken not to change HSE06's."], "on_the_method": {"known_error": "In our tests on 19 halides to which it gave over 6 eV, HSE06 was 2 eV narrower than the measured gap on average."}}, "run_times": {"this_property": ["HSE06 single point (40 atoms, 12 k-points): 26 s on 16 vCPUs (AMD EPYC).", "r²SCAN+SOC single point with band energies (40 atoms, 18 k-points, with a search for the band edges over many further k-points): 59 s on 16 vCPUs (AMD EPYC).", "Together these used 23 vCPU-minutes.", "Of these, the runs added for a study of the band edges with spin–orbit coupling (methods run: r²SCAN+SOC) used 16 vCPU-minutes.", "A calculation may also rest on runs that weren't added for it."]}}